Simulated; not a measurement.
{"formula": "La2O2Se", "space_group": "P-3m1", "property": "refractive index and optical absorption", "method": {"name": "r²SCAN by independent particles, moved to HSE06's gap, without excitons, local fields, phonons or spin–orbit coupling", "program": "dft", "known_error": "In our tests on 54 crystals with direct gaps over 1.2 eV, it missed the refractive index measured below the gap by 3% on average, while Abbe numbers were about a quarter too high, and absorption near the edge was often only half the measured."}, "notes": ["r²SCAN misplaces the f levels of La, so the transitions from or to them are unreliable.", "The onsets share the error of HSE06's gap. In our tests on 150 semiconductors to which it gave 1 to 4 eV, HSE06 missed the measured gap by 0.3 eV on average, and was up to about 1 eV too narrow in ionic ones.", "The remaining notes are on the crystal's structure and ground state.", "The gap in r²SCAN is typically 20 to 30% too narrow, by our tests."], "caution": "Some of these results are doubtful; see the notes after them.", "values": {"refractive_index_at_long_wavelengths": 2.23, "electronic_permittivity": 4.95, "refractive_index_at_589_nm": 2.3, "refractive_index_at_589_nm_by_polarisation": {"across c": 2.29, "along c": 2.34}, "birefringence_at_long_wavelengths": 0.049, "birefringence_at_589_nm": 0.054, "abbe_number": 22, "onset_of_direct_absorption_at_1_per_μm_eV": 3.97, "onset_above_band_gap_eV": 0.59, "onset_of_direct_absorption_at_10_per_μm_eV": 4.33, "direct_absorption_at_589_nm_per_μm": 0, "efficiency_of_an_ideal_solar_cell_0.5_μm_thick_by_direct_absorption_percent": 0.1}, "structure": {"cell": {"a": 4.093, "c": 7.172}, "sites": [["La", "2d", "1/3", "2/3", 0.2885], ["O", "2d", "1/3", "2/3", 0.6236], ["Se", "1a", 0, 0, 0]], "relaxed_in": "r²SCAN", "starting_structure": "a measured one from the Crystallography Open Database"}, "ground_state": {"method": "r²SCAN", "program": "dft", "energy_above_hull_meV_per_atom": 0, "magnetic_order": "none"}, "notes_on_the_results": {"notes": ["Every transition is moved up by 0.72 eV, which makes the least direct gap 3.63 eV, as in HSE06. The band gap in HSE06 is 3.38 eV, and without phonons nothing is absorbed between the two.", "The transition across r²SCAN's least direct gap, at Γ, is weak: its Kane energy 2|p|²/m is 0.02 eV, as a mean over polarisations (0.03 across c and 0.00 along c). That is summed over the 2 transitions within about 0.03 eV of the lowest. The first transition at that point whose mean Kane energy is 1 eV or more lies 1.40 eV higher.", "Direct absorption that is under 1 per μm, but can still matter in a thick piece, begins at the least direct gap of 3.63 eV.", "Some polarisation reaches 1 per μm at 3.94 eV, and at 4.11 eV all of them do, a spread of 0.17 eV. By axis, it is first reached at 3.94 eV across c and 4.11 eV along c.", "Up to 11 eV, the mean ε₂, smoothed, has peaks of 5.1 at 5.2 eV, 6.2 at 6.5 eV, 9.2 at 8.2 eV and 5.5 at 10.0 eV.", "Spin–orbit coupling, which is left out, narrows the least direct gap by 0.14 eV, and may move the onsets by as much."]}, "run_times": {"this_property": ["HSE06 single point (5 atoms, 144 k-points): 16 s on 16 vCPUs (Intel Xeon).", "r²SCAN single point with independent-particle optics, 2 runs (5 atoms, 196 k-points): 6 s (1 k-point for the optics, 34 empty bands) and 7.0 min (45 empty bands) on 4 vCPUs (Intel Xeon).", "Together these used 33 vCPU-minutes."]}}